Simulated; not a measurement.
{"formula": "HfNiCu", "space_group": "Cmmm", "property": "Bader charges", "method": {"name": "r²SCAN, with Bader's analysis of the density", "program": "our DFT code", "known_error": "In our tests on over 100 crystals, our DFT code's and VASP's mean charges of an element differed by 0.01 e in the median, and by about 0.3 e at most, in perchlorates, where our DFT code's match a calculation with all the electrons."}, "notes": ["A Bader charge is not an oxidation state: in a salt it's usually smaller, and in an alloy it also counts how the atoms share the space.", "Our own script averages the atoms' charges, and gives any maximum of the density on a bond between two like atoms of a non-metal or metalloid to those atoms.", "Electrons between the atoms, as in an electride, count as an atom's unless the density has a maximum there.", "The values leave out spin–orbit coupling."], "structure": {"cell": {"a": 4.597, "b": 8.175, "c": 4.579}, "sites": [["Hf", "2a", 0, 0, 0], ["Hf", "2c", 0.5, 0, 0.5], ["Ni", "4i", 0, 0.3345, 0], ["Cu", "4j", 0, 0.1756, 0.5]], "relaxed_in": "r²SCAN", "starting_structure": "a calculated one from the Alexandria database"}, "values": {"mean_charges_e": {"Hf": 1.52, "Ni": -0.83, "Cu": -0.69}, "mean_basin_volumes_Å3": {"Hf": 13.3, "Ni": 15.0, "Cu": 14.8}}, "ground_state": {"method": "r²SCAN", "program": "our DFT code", "energy_above_hull_meV_per_atom": 63, "magnetic_order": "none"}, "notes_on_the_results": {"notes": ["The remaining notes are on the crystal's structure and ground state.", "The crystal lies 63 meV per atom above another structure of this formula, one built by analogy with a form of ScNiCu, in space group Cmcm."]}, "run_times": {"this_property": ["Our DFT code, r²SCAN single point with Bader charges (6 atoms, 1,024 k-points): 42 s on 4 vCPUs (Intel Xeon)."]}}